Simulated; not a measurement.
{"formula": "CaMgAuIn", "space_group": "Cmc2_1", "property": "relaxed structure and formation energy", "method": {"name": "r²SCAN", "program": "our DFT code", "known_error": "On alloys and other crystals with few anions or none in our tests, it missed measured formation enthalpies by 0.05 eV per atom and volumes by 1.5% on average. Its competing phases and elements may have used any of our builds. Put on one zero, their energies agreed within 0.13 meV per atom in nine of ten, but about one magnetic run in fifty ended in another state."}, "notes": ["A learned potential took the relaxation's first steps, and DFT finished it. No distortion of lower symmetry was looked for, except any that an order of spins or orbitals brings, so the crystal may be unstable against one.", "The values with spin–orbit coupling rest on a further run, with no atom moved. All the others leave it out. In our tests on six compounds, our DFT code and VASP differed by 0.01 eV per atom on average in the coupling's effect on the formation energy.", "The hull is built from a list of measured and predicted phases of these elements, in the same method. Most of those were relaxed by a learned potential and then loosely by DFT, which in a few left the potential's cell as it was.", "In our tests the cohesive energies of 22 transition metals missed by 0.4 eV per atom on average, and a compound carries its elements' errors in proportion.", "The states at the Fermi level are averaged over about 0.1 eV.", "Our list of phases has no other structure of this formula, so none was compared."], "structure": {"cell": {"a": 4.483, "b": 10.452, "c": 7.999}, "sites": [["Ca", "4a", 0, 0.0626, 0], ["Mg", "4a", 0, 0.3451, 0.196], ["Au", "4a", 0, 0.2248, 0.5052], ["In", "4a", 0, 0.3629, 0.8067]], "relaxed_in": "r²SCAN", "before_relaxation": {"source": "a calculated one from the Open Quantum Materials Database", "space_group": "Cmc2_1", "cell": {"a": 4.534, "b": 10.521, "c": 7.945}, "sites": [["Ca", "4a", 0, 0.0645, 0], ["Mg", "4a", 0, 0.3475, 0.1952], ["Au", "4a", 0, 0.2228, 0.5032], ["In", "4a", 0, 0.3673, 0.8044]]}}, "values": {"formation_energy_eV_per_atom": -0.635, "energy_above_hull_meV_per_atom": 4, "cohesive_energy_eV_per_atom": 3.04, "band_gap_eV": 0.0, "states_at_fermi_level_per_eV_per_atom": 0.41, "unenhanced_sommerfeld_coefficient_mJ_per_K2_per_mol_of_atoms": 0.96, "density_g_per_cm3": 6.67, "volume_Å3_per_atom": 23.42, "magnetic_order": "none", "formation_energy_with_spin_orbit_eV_per_atom": -0.653, "band_gap_with_spin_orbit_eV": 0.0, "states_at_fermi_level_with_spin_orbit_per_eV_per_atom": 0.41, "dimensions_of_bonding": 3, "is_polar": true, "nearest_neighbours_Å": {"Mg–Au": 2.77, "Au–In": 2.81, "Ca–Au": 3.0}, "neighbours": {"Ca": "3 Au (1 at 3.00 and 2 at 3.16 Å), 5 Mg (1 at 3.34, 2 at 3.45 and 2 at 3.56 Å) and 5 In (2 at 3.41, 2 at 3.43 and 1 at 3.50 Å)", "Mg": "3 Au (1 at 2.77 and 2 at 2.81 Å), 4 In (1 at 3.12, 1 at 3.18 and 2 at 3.25 Å) and 5 Ca (1 at 3.34, 2 at 3.45 and 2 at 3.56 Å) [distorted cuboctahedron]", "Au": "3 Mg (1 at 2.77 and 2 at 2.81 Å), 3 In (1 at 2.81 and 2 at 2.90 Å) and 3 Ca (1 at 3.00 and 2 at 3.16 Å)", "In": "3 Au (1 at 2.81 and 2 at 2.90 Å), 4 Mg (1 at 3.12, 1 at 3.18 and 2 at 3.25 Å) and 5 Ca (2 at 3.41, 2 at 3.43 and 1 at 3.50 Å)"}, "lowest_mixture_of_other_formulas": [{"formula": "Ca2Mg12Au7", "space_group": "P-6", "share_of_atoms": 0.35, "formation_energy_eV_per_atom": -0.562, "structure_is_from": "Alexandria"}, {"formula": "CaIn2", "space_group": "P6_3/mmc", "share_of_atoms": 0.25, "formation_energy_eV_per_atom": -0.594, "structure_is_from": "the Materials Project"}, {"formula": "CaAuIn", "space_group": "Pnma", "share_of_atoms": 0.25, "formation_energy_eV_per_atom": -0.765, "structure_is_from": "the Materials Project"}, {"formula": "CaMgAu", "space_group": "Pnma", "share_of_atoms": 0.15, "formation_energy_eV_per_atom": -0.685, "structure_is_from": "OQMD"}], "energy_above_that_mixture_meV_per_atom": 4}, "notes_on_the_results": {"notes": ["The formation energy is relative to fcc Ca, hcp Mg, fcc Au and tetragonal In.", "No moments survive from a start with parallel spins."]}, "run_times": {"relaxation_and_ground_state": ["The learned potential PET-MAD, first guess at the structure, which DFT may not use (8 atoms): 9 s on 4 vCPUs (AMD EPYC).", "Our DFT code, r²SCAN single point, 4 runs (8 atoms): from 14 s (192 k-points, light settings) to 28 s (480 k-points) on 4 vCPUs (AMD EPYC), summing to 83 s.", "Our DFT code, r²SCAN relaxation, 2 runs (8 atoms, 4 steps): 15 s (240 k-points) and 16 s (480 k-points) on 16 vCPUs (AMD EPYC).", "Our DFT code, r²SCAN single point with band energies (8 atoms, 240 k-points, bands at 244 k-points): 20 s on 16 vCPUs (AMD EPYC).", "Our DFT code, r²SCAN single point with density of states (8 atoms, 108 k-points, 864-point k-mesh for the density of states): 30 s on 4 vCPUs (AMD EPYC).", "Our DFT code, r²SCAN+SOC single point with density of states (8 atoms, 108 k-points, 864-point k-mesh for the density of states): 44 s on 16 vCPUs (AMD EPYC).", "Together these used 33 vCPU-minutes."]}}